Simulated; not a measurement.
{"formula": "NaLa4AuO8", "space_group": "Cmmm", "property": "Mössbauer parameters", "of": {"nucleus": "197Au"}, "method": {"name": "r²SCAN", "program": "dft", "known_error": "Those of linear gold(I) were 11 to 38% too small, and those of square-planar gold(III) up to 1.9 mm/s off, most of all where the measured one is near zero."}, "notes": ["Spin–orbit coupling is left out, which can move the gradients at and beside Au. In our tests it moved some heavy elements' by next to nothing, and Bi's in Bi₂Se₃ by over half.", "The remaining notes are on the crystal's structure and ground state.", "In our tests on compounds of Rh, Ir, Pd, Pt or Au with oxygen or a halogen, the gap in r²SCAN was typically 30 to 50% narrower than HSE06's, which may itself be too wide."], "values": {"sites": {"Au": {"isomer_shift_mm_per_s": null, "quadrupole_splitting_mm_per_s": 2.96, "Vzz_1e21_V_per_m2": 27.9, "asymmetry": 0.01, "Vzz_axis": "along b"}}}, "structure": {"cell": {"a": 5.859, "b": 12.353, "c": 5.86}, "sites": [["Na", "2a", 0, 0, 0], ["La", "4i", 0, 0.3504, 0], ["La", "4j", 0, 0.1508, 0.5], ["Au", "2c", 0.5, 0, 0.5], ["O", "8m", 0.25, 0.25, 0.2483], ["O", "8o", 0.2598, 0, 0.2603]], "relaxed_in": "r²SCAN", "starting_structure": "a guess, made by putting other elements into another crystal's structure, and relaxing or resizing it with learned potentials"}, "ground_state": {"method": "r²SCAN", "program": "dft", "energy_above_hull_meV_per_atom": 0, "magnetic_order": "none"}, "notes_on_the_results": {"notes": ["The parameters are for atoms at rest. Velocities are for the γ ray of 77.3 keV. The splitting has the sign of eQVzz, for the ground level's tabulated quadrupole moment Q of +547 mb (Stone, IAEA, INDC(NDS)-0833, 2021).", "At Au the isomer shift comes out as +2.43 mm/s.", "By Löwdin's projections in the DFT code, Au's d orbitals hold 8.99 electrons, and dxy + dx²−y² − (dxz + dyz)/2 − dz² is −0.62, with z along the axis of Vzz. These counts move charge from anions to cations, so they compare only between sites with like neighbours, and to about 0.03 electron. A positive imbalance makes Vzz more positive, but uneven p orbitals, which aren't counted, often outweigh it.", "The isomer shift is against a source in Pt, from the density at the nucleus by a straight line that is fitted to the measured shifts of 12 sites. It misses those by nearly a fifth of their range, so the shift isn't given as a value."]}, "run_times": {"this_property": ["r²SCAN single point with electric field gradients (14 atoms, 200 k-points): 19 s on 4 vCPUs (Intel Xeon).", "r²SCAN single point (14 atoms, 200 k-points): 28 s on 4 vCPUs (Intel Xeon).", "Together these used 3.1 vCPU-minutes."]}}